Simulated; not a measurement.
{"film": "amorphous InGaZnO₄ (cooled at 270 K/ps)", "defect": "one H in an oxygen vacancy", "method": "Plane-wave PAW DFT in VASP 6.6.1, with the potentials In_d, Ga_d_GW, Zn, O and H, at 450 eV, in a periodic amorphous cell of about 72 metal atoms, made self-consistent at the one k-point (¼, ¼, ¼). Each run begins with a rough one in PBEsol, which in a charged cell gives a BRMIX warning, as it starts from neutral atoms. Every run is a single point at a structure that r²SCAN relaxed in our DFT code, in a cell that a learned potential had quenched. A defect's structure is a minimum from a search about one site. It needn't be the lowest there, nor its charge the stable one. The cell has one defect for about 100 O, and a uniform background cancels any charge. Its O are matched to the perfect film's by the least movement, which also names any vacant site, and a distance from the defect is from the nearest of that site and its H. r²SCAN and LAK are meta-GGAs, and HSE06 is a screened hybrid. A quadrupole coupling, as NMR sees it, is C_Q = eQV_zz/h, where V_zz is the largest principal value in size of the electric field gradient at the nucleus, with the atoms at rest and no spin. η is that tensor's asymmetry, from 0 to 1, and near 1 the sign of C_Q means little. Q is 2.85783 for ²H, −25.58 for ¹⁷O, 772 for ¹¹⁵In, 107 for ⁷¹Ga and 122 for ⁶⁷Zn, in mb (Pyykkö, Mol. Phys. 116, 1328, 2018), the last good to 8%. The cores are frozen, so their polarisation is left out. The atoms described are any H, any hydroxyl's O, the nearest metal to any H on metal and, where electrons are trapped, the nearby metal or pair of metals whose spheres gain most s electrons in r²SCAN. Beside an H, those must also match the metals that hold the electrons in our DFT code. If that leaves no O or no metal, the most changed one is added, which is that within 4 Å whose 1s level the defect moves most, up or down. In, Ga and Zn count as bonded to O within 2.65, 2.35 and 2.5 Å, and to H within 2.45, 2.2 and 2.25, and H to O within 1.3.", "film's_making": "The film is modelled by 8 cubic, periodic and stoichiometric cells of 168 atoms, with no surface and no hydrogen of their own. A learned potential cooled each from a melt, at 270 K/ps from 1,900 to 700 K, at no pressure. r²SCAN relaxed the cells to zero pressure, though a cube keeps a shear stress of about 1 GPa, and aged them: it put a vacancy (neutral, and +2) or a proton at each O, or a hydride beside each metal atom, relaxed, undid that and relaxed again, and kept any form that was over 0.04 eV lower with no O–O or metal–metal bond. A wider search can still find lower ones. A sputtered or ALD film isn't made so, and its structure may differ.", "known_errors": "Against PySCF's r²SCAN with all electrons in 11 small molecules, the gradients at In, Ga and Zn were on average 10 to 12% too small with the usual potentials, and 2 to 4% with semicore ones, which free the next s and p shells. With either they were about 4% too small at O, and 3% too large at H. In four cells of amorphous InGaZnO₄, semicore potentials raised In's by 10%, Ga's by 9% and Zn's by 4%. No value here is corrected for that. In five defects' cells with the usual potentials, a cutoff of 600 eV or four k-points moved an element's in r²SCAN by under 1% on average. No larger cell was tried, and no second code has repeated a film.", "lab_check": "Against seven measured couplings of Zn, Ga and O in crystalline oxides and hydroxides, r²SCAN's median miss was 20%, which misses our bar of 15%, LAK's 20% and HSE06's 18%. r²SCAN's were 20 to 26% too small at three Ga, 43% at the one Zn, and up to 17% too large at three O. With semicore potentials, which we tried afterwards, its median miss was 18%. We found none at In or H, or in a film.", "series": "Quadrupole couplings: single H atoms in oxygen vacancies in amorphous InGaZnO₄ (cooled at 270 K/ps)", "cell": {"name": "cell 3, site 167", "atoms_with_no_defect": "In24 Ga24 Zn24 O96", "side_Å": 13.01, "film's_density_g/cm³": 5.75}, "charge": "+1", "hydrogen_is": "H on metal", "metals_about_the_vacant_site_in_the_perfect_film": "In2Zn2", "atoms_within_4_Å_of_the_defect_or_described_below,_by_their_numbers_in_this_cell,_xyz_in_Å": "the vacant site: -0.05 0.04 -0.22; H 167: 0.00 0.00 0.00; Zn 65: 1.57 0.63 -0.05; Zn 67: -1.24 1.22 0.84; In 7: -0.84 -1.86 0.06; O 112: -1.85 1.86 -1.00; O 148: -2.37 -0.42 1.25; O 122: 0.35 2.71 0.50; O 139: -2.30 -1.23 -1.39; O 150: 2.33 0.02 1.64; O 155: 0.46 -0.38 -3.03; O 157: 0.78 -2.64 1.21; In 20: -1.08 1.10 -2.86; O 77: 2.86 -0.74 -0.75; O 136: 0.53 -2.85 -1.45; O 162: 0.53 2.36 -2.43; In 5: 2.06 -1.51 -2.49; Ga 26: -0.15 3.46 -1.16; O 119: 2.91 2.03 -0.72; Ga 31: -3.59 -0.80 -0.14; O 123: -1.44 2.14 2.58; Ga 34: 1.88 0.69 3.24", "nuclei": [{"nucleus": "²H of atom 167", "is": "an H on metal", "neighbours_(and_how_many_O_each_metal_has)": "Zn at 1.70 Å (4 O), Zn at 1.93 Å (4 O), In at 2.04 Å (5 O); nearest O at 2.71 and 2.78 Å", "C_Q_MHz": {"r²SCAN": 0.045, "LAK": 0.046, "HSE06": 0.046}, "η": {"r²SCAN": 0.81, "LAK": 0.82, "HSE06": 0.83}}, {"nucleus": "¹⁷O of atom 122", "is": "the most changed O within 4 Å", "neighbours_(and_how_many_O_each_metal_has)": "Ga at 1.89 Å (5 O), Zn at 2.20 Å (4 O), In at 2.20 Å (6 O), In at 2.21 Å (5 O), Zn at 2.47 Å (4 O)", "from_the_defect_Å": 2.78, "in_the_perfect_film": "Ga at 1.89 Å (5 O), In at 2.14 Å (5 O), In at 2.15 Å (5 O), Zn at 2.29 Å (5 O)", "moved_from_there_Å": 0.15, "in_the_perfect_film_in_r²SCAN": {"C_Q_MHz": 2.26, "η": 0.92}, "C_Q_MHz": {"r²SCAN": -1.49, "LAK": -1.51, "HSE06": -1.49}, "η": {"r²SCAN": 0.6, "LAK": 0.53, "HSE06": 0.59}}, {"nucleus": "⁶⁷Zn of atom 65", "is": "the nearest metal to an H on metal", "neighbours": "O at 1.95, 2.01, 2.04 and 2.47 Å; H at 1.70 Å; nearest metal Zn at 3.01 Å", "from_the_defect_Å": 1.7, "in_the_perfect_film": "O at 1.87, 1.96, 2.00 and 2.01 Å; nearest metal In at 3.08 Å", "moved_from_there_Å": 0.17, "in_the_perfect_film_in_r²SCAN": {"C_Q_MHz": -21.8, "η": 0.78}, "C_Q_MHz": {"r²SCAN": 11.2, "LAK": 11.4, "HSE06": 11.4}, "η": {"r²SCAN": 0.71, "LAK": 0.75, "HSE06": 0.74}}], "other_atoms_within_4_Å": {"columns": "the atom (and its neighbours), its distance from the defect in Å, C_Q in MHz in the perfect film in r²SCAN, the same here in r²SCAN, LAK and HSE06, and η here in r²SCAN", "rows": ["Zn 67 (4 O and 1 H, was 5 O) 1.93 21.5 24.5 25.0 24.5 0.22", "In 7 (5 O and 1 H, was 6 O) 2.04 357 266 262 279 0.14", "O 112 (InGa2Zn) 2.68 1.96 3.85 3.67 3.97 0.25", "O 148 (InGaZn2) 2.71 2.47 2.50 2.31 2.63 0.34", "O 139 (In2Ga, was In3Ga) 2.84 2.68 4.48 4.21 4.66 0.12", "O 150 (InGaZn) 2.85 5.00 5.04 4.59 5.25 0.61", "O 155 (In3) 2.89 6.13 6.71 6.26 7.00 0.54", "O 157 (InGa2) 3.01 3.87 4.36 4.15 4.50 0.09", "In 20 (5 O, was 6 O) 3.03 154 297 295 312 0.93", "O 77 (In3Zn) 3.05 -2.55 -2.69 -2.56 -2.82 0.51", "O 136 (In2GaZn) 3.19 -1.89 -1.29 -1.24 -1.27 0.94", "O 162 (In2Ga) 3.26 4.54 4.75 4.35 5.02 0.33", "In 5 (5 O) 3.46 292 -224 -223 -236 0.78", "Ga 26 (5 O) 3.56 23.8 22.4 22.7 23.1 0.72", "O 119 (In3Zn) 3.60 3.33 3.42 3.10 3.64 0.86", "Ga 31 (4 O) 3.64 8.4 10.5 10.4 10.7 0.70", "O 123 (InZn3) 3.65 2.44 2.90 2.70 3.00 0.49", "Ga 34 (4 O) 3.81 -17.1 -18.5 -18.4 -19.3 0.64"]}, "run_times": ["r²SCAN ground state, with core levels and field gradients, in VASP, 2 runs (168 atoms): 511 to 626 s each on 16 vCPUs (AMD EPYC, Intel Xeon).", "LAK ground state, with core levels and field gradients, in VASP (168 atoms): 954 s on 16 vCPUs (AMD EPYC).", "HSE06 ground state, with core levels and field gradients, in VASP (168 atoms): 3,310 s on 16 vCPUs (AMD EPYC)."]}